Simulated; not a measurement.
{"title": "On Rh(111) with an adatom, one Rh atom takes 1 acac", "sort": "ligands on a metal's adatom", "process": "A model of a step in thermal atomic layer etching. Materials and reagents are varied systematically, so this pair needn't be a known or workable etch.", "surface": "Rh(111) with an adatom. The reacting atom is the added Rh. It starts with 3 Rh as neighbours.", "notation": "Each energy is that of its equation's right side less the left, so it's negative where energy is released. What isn't in square brackets is a gas. acac is acetylacetonate.", "series": [{"series": "On metals with an adatom, a metal atom takes 1 acac", "what_changes": "the surface", "here": "Rh(111) with an adatom"}, {"series": "On a face-centred cubic metal's (111) face with an adatom, a metal atom takes 1 acac", "what_changes": "the metal", "here": "Rh"}, {"series": "On Rh(111) with an adatom, one Rh atom takes 1 of an anionic ligand", "what_changes": "the ligand", "here": "acac"}, {"series": "On Rh(111) with an adatom, one Rh atom takes one acac after another", "what_changes": "their number", "here": 1}], "method": {"slab": "The slab was cut from the crystal at r²SCAN+rVV10's lattice, with 3 atomic layers, of which the lowest is held at the bulk's places. One further atom sits where the crystal would go on. For this record DFT relaxed all but the 25 held atoms of the slab's 76 (Rh₇₆), in a periodic cell of 13.39 by 13.39 Å at 60° (1.55 nm²) that is 25 Å high.", "dft": "Plane-wave PAW DFT in our DFT code, with a cutoff of 570 eV (around which the plane waves fade out), a 3×3 mesh of k-points centred on Γ, Gaussian smearing of 0.1 eV and a dipole correction. Each gas is one molecule in a box, at the same cutoff. Structures were converged on r²SCAN+rVV10's own forces, to 0.03 eV/Å unless a doubt says otherwise, by our optimiser, in which a learned potential only chooses the next point. Each energy is then a single point with a search for lower electronic states, magnetic ones included. The values in rev-vdW-DF2 and RPBE are such single points on r²SCAN+rVV10's structures, and not those methods' own minima or saddles. RPBE has no dispersion term, so can put a state that dispersion binds, as it does a large adsorbed molecule, far too high.", "search": "Each changed surface was searched with the potential PET-MAD-S 1.6, learned from r²SCAN without spin, with D3(BJ) added, in 144 relaxations from random starts, short hot dynamics and ligands placed anew. The lowest forms were then annealed and ranked again by a second learned potential, for further starts. Only forms in which every ligand is whole and bonded to the reacting atom, and no other metal atom has moved by over 1.6 Å, were counted. Each ligand also had to be no more than 0.3 Å further from the adatom than from the terrace. Molecules' shapes and spins were searched with the learned potential OrbMol-v2. DFT relaxed the lowest one or few of each, and its own lowest is given. A lower form may exist.", "crystal": "The bulk crystal is Rh in the space group Fm-3m, relaxed in r²SCAN+rVV10, with a 21×21×21 mesh of k-points."}, "known_errors": ["This sort of step hasn't been checked against measurements on surfaces.", "A search with twice the effort and another seed led DFT to a form of one of the changed surfaces over 0.1 eV lower in 11 of 46 repeated cases (by up to 1.33 eV). Those repeats were made without any deeper search. On halides, slabs with 1.5 to 2.1 times the atoms changed 12 cases' energies by 0.076 eV on average (2.1% of their mean size), and by at most 0.22. VASP, on the same structures and where it found the same total moments, changed 26 cases' energies by 0.035 eV on average (1.3% of their mean size), and by at most 0.18. A finer k-mesh changed 24 cases' energies by 0.007 eV on average (0.2% of their mean size), and by at most 0.08.", "Molecules and crystals passed our check of the changes between like cases, against measured or tabulated enthalpies, which include the vibrations that these energies lack. r²SCAN+rVV10's mean errors, with their shares of the enthalpies' mean size, were 0.17 eV (5%) for 19 sublimations of halides, 0.10 eV (9%) for 13 gaseous dimers and adducts, 0.31 eV (33%) for 9 gas reactions that each exchange two to four F for Cl (half of it from InF₃ alone) and 0.33 eV (35%) for 4 reactions that form gaseous acetylacetonates. In the first two groups its values mostly lie above the enthalpies. On r²SCAN+rVV10's structures the four shares were 4, 8, 50 and 52% in HSE06-D3(BJ); 11, 10, 39 and 46% in rev-vdW-DF2; 43, 42, 41 and 53% in RPBE; 4, 5, 35 and 24% in ωB97M-V.", "Energies are electronic ones, extrapolated to no smearing, with no zero-point, thermal or entropy terms and no spin–orbit coupling. They hold for this slab and coverage, and the slab's size wasn't varied for this case.", "These are differences between minima. No barrier was calculated, nor any decomposition of the ligands, and each gas is the one written molecule, though some would condense or form larger ones."], "doubts": ["Some of these results are doubtful; see the notes after them."], "values": [{"quantity": "energy to take up the last ligand from its acid", "definition": "[the starting surface] + Hacac → [the surface with 1 acac on its Rh atom] + 0.5 H₂", "eV": {"r²SCAN+rVV10": -1.72, "rev-vdW-DF2": -1.4, "RPBE": 0.12}, "agreement": "The 2 methods with dispersion agree on the sign, and span 0.32 eV, or 19% of r²SCAN+rVV10's value. RPBE, without dispersion, has the opposite sign to r²SCAN+rVV10."}, {"quantity": "energy for the atom to leave with its ligands", "definition": "[the surface with 1 acac on its Rh atom] → [the surface without its Rh atom] + Rh(acac)", "eV": {"r²SCAN+rVV10": 4.37, "rev-vdW-DF2": 3.85, "RPBE": 2.05}, "agreement": "The 2 methods with dispersion agree on the sign, and span 0.52 eV, or 12% of r²SCAN+rVV10's value. RPBE, without dispersion, has the same sign as r²SCAN+rVV10."}, {"quantity": "energy of the whole removal from this site", "definition": "[the starting surface] + Hacac → [the surface without its Rh atom] + Rh(acac) + 0.5 H₂", "eV": {"r²SCAN+rVV10": 2.65, "rev-vdW-DF2": 2.45, "RPBE": 2.17}, "agreement": "The 2 methods with dispersion agree on the sign, and span 0.20 eV, or 8% of r²SCAN+rVV10's value. RPBE, without dispersion, has the same sign as r²SCAN+rVV10."}, {"quantity": "energy of the whole removal from the bulk crystal", "definition": "[one Rh atom's share of the bulk crystal] + Hacac → Rh(acac) + 0.5 H₂", "eV": {"r²SCAN+rVV10": 4.23, "rev-vdW-DF2": 4.06, "RPBE": 3.47}, "agreement": "The 2 methods with dispersion agree on the sign, and span 0.17 eV, or 4% of r²SCAN+rVV10's value. RPBE, without dispersion, has the same sign as r²SCAN+rVV10."}], "notes": ["For Rh(acac), a form whose total moment is 2 μB larger lies only 0.16 eV higher in r²SCAN+rVV10. The other methods didn't calculate it.", "In rev-vdW-DF2 the atoms' moments differ much from r²SCAN+rVV10's in the starting surface and the surface with 1 acac on its Rh atom.", "In RPBE the atoms' moments differ much from r²SCAN+rVV10's in the starting surface and the surface with 1 acac on its Rh atom."], "states": {"about": "All of these are r²SCAN+rVV10's, unless a key names another method. An atom's number is its place in the cell, and a bonded neighbour is any atom within about 1.3 times the sum of the covalent radii. Atoms' moments are Hirshfeld's. Where a molecule has no bound empty level, its LUMO is a state of its box. A d band's centre is taken from 10 eV below the Fermi level to 5 eV above. The dipole is the whole cell's, and is positive where its positive end is on top. Numbers differ from state to state. Positions are those of the reacting atom, its ligands and their bonded neighbours, or of the atoms around a vacancy, with the vacuum along +z.", "each": [{"state": "the starting surface", "formula": "Rh₇₆", "bonded_neighbours_Å": {"Rh76": "Rh63 2.48, Rh64 2.48, Rh68 2.48"}, "bonds_that_tie_it_to_the_surface_Å": {"Rh76": [2.48, 2.48, 2.48]}, "bader_charges_e": {"Rh76": 0.04}, "moments_muB": {"cell": 1.03, "Rh76": 1.15}, "work_function_eV": 4.85, "d_band_centres_from_the_fermi_level_eV": {"Rh76": -1.54}, "cell's_moment_by_method_muB": {"r²SCAN+rVV10": 1.0, "rev-vdW-DF2": 0.0, "RPBE": 0.5}, "dipole_e_Å": 0.24, "positions_Å": "Rh63 8.00 4.62 10.31; Rh64 10.75 4.62 10.31; Rh68 9.38 7.00 10.31; Rh76 9.37 5.41 12.22"}, {"state": "the surface with 1 acac on its Rh atom", "formula": "Rh₇₆C₅H₇O₂", "other_starts_relaxed_by_dft_lie_higher_by_eV": [0.05, 0.05], "bonded_neighbours_Å": {"Rh76": "O77 2.11, O83 2.12, Rh63 2.50, Rh64 2.52, Rh59 2.56"}, "bonds_that_tie_it_to_the_surface_Å": {"Rh76": [2.5, 2.52, 2.56]}, "ligands'_bonds_to_metal_atoms_Å": ["acac: O77–Rh76 2.11, C80–Rh68 2.26, O83–Rh76 2.12"], "rise_from_its_starting_place_Å": 0.02, "bader_charges_e": {"Rh76": 0.46, "O77": -1.15, "O83": -1.15, "sum over the ligands": -0.41}, "moments_muB": {"cell": 0.57, "Rh76": 0.85, "O77": 0.05, "O83": 0.05}, "work_function_eV": 4.47, "d_band_centres_from_the_fermi_level_eV": {"Rh76": -1.71}, "cell's_moment_by_method_muB": {"r²SCAN+rVV10": 0.6, "rev-vdW-DF2": 0.0, "RPBE": 0.0}, "dipole_e_Å": 0.57, "positions_Å": "Rh59 9.38 2.26 10.30; Rh63 8.01 4.63 10.25; Rh64 10.74 4.63 10.25; Rh68 9.37 6.97 10.43; Rh76 9.36 3.93 12.24; O77 10.72 5.17 13.27; C78 10.59 6.41 13.13; C79 11.73 7.28 13.56; C80 9.36 7.04 12.69; C81 8.13 6.41 13.14; C82 6.99 7.28 13.58; O83 7.99 5.17 13.28; H84 11.69 8.26 13.09; H85 12.68 6.79 13.34; H86 11.67 7.41 14.65; H87 9.36 8.12 12.84; H88 6.99 8.24 13.06; H89 7.11 7.48 14.65; H90 6.04 6.77 13.43"}, {"state": "Hacac", "formula": "C₅H₈O₂", "bonded_neighbours_Å": {"H1": "O8 1.03"}, "bader_charges_e": {"H1": 0.65, "O8": -1.2}}, {"state": "H₂", "formula": "H₂", "bonded_neighbours_Å": {"H1": "H2 0.74"}, "bader_charges_e": {"H1": 0.0, "H2": 0.0}}, {"state": "the surface without its Rh atom", "formula": "Rh₇₅", "work_function_eV": 5.12, "dipole_e_Å": 0.0}, {"state": "Rh(acac)", "formula": "RhC₅H₇O₂", "other_starts_relaxed_by_dft_lie_higher_by_eV": [0.16, 0.19], "bonded_neighbours_Å": {"Rh1": "O8 1.90, O2 1.90"}, "bader_charges_e": {"Rh1": 0.54, "O2": -1.09, "O8": -1.09}, "homo_lumo_gap_eV": {"r²SCAN+rVV10": 1.46}, "positions_Å": "Rh1 8.24 10.45 6.19; O2 9.10 11.00 7.79; C3 9.09 10.24 8.82; C4 9.82 10.81 10.01; C5 8.49 8.98 8.90; C6 7.79 8.30 7.89; C7 7.21 6.94 8.15; O8 7.58 8.74 6.71; H9 10.86 10.98 9.75; H10 9.76 10.15 10.87; H11 9.39 11.78 10.27; H12 8.58 8.46 9.85; H13 7.41 6.61 9.17; H14 7.63 6.22 7.45; H15 6.13 6.97 7.98"}]}, "notes_on_the_results": {"doubts": ["r²SCAN makes this metal's bare face weakly magnetic, where RPBE doesn't, so its energies can include a change of that magnetism."]}, "run_times": ["r²SCAN+rVV10 relaxation in our DFT code, with the learned potential PET-MAD choosing the steps, 4 runs (76 to 90 atoms): 4,736 to 8,531 s each on 32 vCPUs (AMD EPYC).", "r²SCAN+rVV10 single point in our DFT code, with a search for lower electronic states, 4 runs (76 to 90 atoms): 1,725 to 7,000 s each on 32 vCPUs (AMD EPYC, Intel Xeon).", "rev-vdW-DF2 single point in our DFT code, with a search for lower electronic states, 2 runs (76 to 90 atoms): 220 to 928 s each on 32 vCPUs (AMD EPYC, Intel Xeon).", "RPBE single point in our DFT code, with a search for lower electronic states, 2 runs (76 to 90 atoms): 307 to 619 s each on 32 vCPUs (AMD EPYC, Intel Xeon).", "search for low forms with the learned potential PET-MAD and D3(BJ), 2 runs (75 to 90 atoms): 1,383 to 2,077 s each on 16 vCPUs (AMD EPYC).", "anneals by molecular dynamics, and relaxations with a learned potential, and not DFT, 2 runs (75 to 90 atoms): 72 to 102 s each on one shared H100.", "search for a molecule's low forms with the learned potential OrbMol-v2, 3 runs (2 to 15 atoms): 16 to 232 s each on 8 vCPUs (AMD EPYC).", "r²SCAN+rVV10 relaxation of a molecule in our DFT code, with the learned potential OrbMol-v2 choosing the steps, 5 runs (2 to 15 atoms): 10 to 466 s each on 16 vCPUs (AMD EPYC).", "r²SCAN+rVV10 single point of a molecule in our DFT code, with a search for lower electronic states, 3 runs (2 to 15 atoms): 37 to 827 s each on 8 vCPUs (AMD EPYC).", "rev-vdW-DF2 single point of a molecule in our DFT code, with a search for lower electronic states, 3 runs (2 to 15 atoms): 16 to 114 s each on 8 vCPUs (AMD EPYC).", "RPBE single point of a molecule in our DFT code, with a search for lower electronic states, 3 runs (2 to 15 atoms): 8 to 64 s each on 8 vCPUs (AMD EPYC).", "r²SCAN+rVV10 relaxation in our DFT code, with the learned potential PET-MAD choosing the steps (75 atoms): 273 s on 16 vCPUs (AMD EPYC).", "r²SCAN+rVV10 single point in our DFT code, with a search for lower electronic states (75 atoms): 2,600 s on 16 vCPUs (AMD EPYC).", "rev-vdW-DF2 single point in our DFT code, with a search for lower electronic states (75 atoms): 638 s on 16 vCPUs (AMD EPYC).", "RPBE single point in our DFT code, with a search for lower electronic states (75 atoms): 964 s on 16 vCPUs (Intel Xeon).", "r²SCAN+rVV10 single point of a molecule in our DFT code, with a search for lower electronic states, 2 runs (15 atoms): 134 to 193 s each on 16 vCPUs (AMD EPYC).", "r²SCAN+rVV10 single point of the bulk crystal in our DFT code, with a search for lower electronic states (1 atoms): 11 s on 16 vCPUs (Intel Xeon).", "rev-vdW-DF2 single point of the bulk crystal in our DFT code, with a search for lower electronic states (1 atoms): 6 s on 16 vCPUs (AMD EPYC).", "RPBE single point of the bulk crystal in our DFT code, with a search for lower electronic states (1 atoms): 6 s on 16 vCPUs (AMD EPYC)."]}